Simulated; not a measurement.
{"formula": "Y3Zn4In2", "space_group": "C2/m", "property": "magnetic ground state among collinear orders", "method": {"name": "r²SCAN", "program": "dft", "known_error": "On metals with no moment on V to Ni or in an f shell in our tests, it told rightly whether a magnet has a net moment or is an antiferromagnet in 4 of 7, gave moments to 7 of 18 that have no magnetic order, and made weak magnets' moments several times too large. Its competing phases and elements may have used any of our builds. Put on one zero, their energies agreed within 0.13 meV per atom in nine of ten, but about one magnetic run in fifty ended in another state."}, "notes": ["The moments are spins alone, and a site's is that within a sphere whose radius is about 0.4 of its atom's shortest bond.", "A label such as Y1 counts that element's sites, in the structure's order.", "The polarisation is averaged over about 0.1 eV."], "caution": "Some of these results are doubtful; see the notes after them.", "values": {"magnetic_order": "ferromagnetic", "kind_of_order_is_decided_in_this_method": false, "net_moment_μB_per_formula_unit": 0.55, "magnetisation_T": 0.033, "site_moments_μB": {"Y1": 0.09, "Y2": 0.07}, "spin_polarisation_at_fermi_level_percent": 14, "list_of_orders": [{"order": "parallel spins", "energy_meV_per_magnetic_atom": 0}, {"order": "no moments", "energy_meV_per_magnetic_atom": 0.7}]}, "structure": {"cell": {"a": 10.714, "b": 4.549, "c": 8.721, "beta": 113.11}, "sites": [["Y", "2a", 0, 0, 0], ["Y", "4i", 0.3375, 0, 0.325], ["Zn", "4i", 0.0684, 0, 0.4119], ["Zn", "4i", 0.2817, 0, 0.9592], ["In", "4i", 0.3822, 0, 0.7185]], "relaxed_in": "r²SCAN", "starting_structure": "a calculated one from the Alexandria database"}, "ground_state": {"method": "r²SCAN", "program": "dft", "energy_above_hull_meV_per_atom": 33}, "notes_on_the_results": {"notes": ["By their coarse meshes of k-points, the list's energies can be several meV off.", "The magnetic order is undecided, since the lowest states are too close to rank with confidence. One of them has no moments, and the values are for another. DFT often gives a metal weak moments that the real one lacks, so this one's may not be real.", "This is the lowest state found from seven collinear starts. The list's distances and energies, per Y, are from rougher runs with fewer k-points, on the structure relaxed from parallel spins. With the two compared states relaxed and with the full k-points, the best other state lies 0.5 meV per Y higher."]}}